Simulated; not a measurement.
{"formula": "YCoW2O8", "space_group": "P2", "property": "band gap and magnetic moments under pressure", "method": {"name": "r²SCAN+U (U = 2.3 eV on Co and 3 eV on W), from cells of slightly less and more volume with the shape and atoms relaxed, at 0 K", "program": "dft", "known_error": "In our tests of r²SCAN on nine mostly stiff crystals without moments, the gap's dE/d ln V was on average 1.0 eV from the measured one and its dE/dP 7 meV per GPa, though a soft crystal's error per GPa can be many times that, and those tests say nothing of a magnet's slopes."}, "notes": ["The slopes leave out spin–orbit coupling, which can change them.", "The remaining notes are on the crystal's structure and ground state.", "The gap in r²SCAN+U may be too narrow, but a U on Mo or W can also open a gap in a crystal that is really a metal.", "The magnetic orders were compared without spin–orbit coupling, which is strong on W, and can change which is lowest.", "r²SCAN+U can choose the wrong magnetic order, or give one to a crystal that really has none."], "caution": "Some of these results are doubtful; see the notes after them.", "structure": {"cell": {"a": 5.054, "b": 5.677, "c": 9.994, "beta": 95.08}, "sites": [["Y", "1a", 0, 0, 0], ["Y", "1d", 0.5, 0.4088, 0.5], ["Co", "1b", 0, 0.9807, 0.5], ["Co", "1c", 0.5, 0.3736, 0], ["W", "2e", -0.0035, 0.5311, 0.7603], ["W", "2e", 0.4993, 0.8922, 0.259], ["O", "2e", 0.1473, 0.315, 0.3557], ["O", "2e", 0.1499, 0.3408, 0.8891], ["O", "2e", 0.1904, 0.8223, 0.8424], ["O", "2e", 0.2263, 0.7789, 0.3702], ["O", "2e", 0.2819, 0.6307, 0.1352], ["O", "2e", 0.2881, 0.5972, 0.6556], ["O", "2e", 0.3328, 0.0869, 0.6073], ["O", "2e", 0.3758, 0.106, 0.1274]], "relaxed_in": "r²SCAN+U (U = 2.3 eV on Co and 3 eV on W)", "starting_structure": "a calculated one from the Materials Project"}, "values": {"gap_slope_with_pressure_meV_per_GPa": null, "gap_slope_with_log_volume_eV": null, "least_direct_gap_slope_with_log_volume_eV": null, "log_moment_slope_with_log_volume": 0.11, "hydrostatic_bulk_modulus_GPa": 123}, "ground_state": {"method": "r²SCAN+U", "program": "dft", "energy_above_hull_meV_per_atom": 38, "band_gap_eV": 1.46, "band_gap_with_spin_orbit_eV": 1.41, "magnetic_order": "antiferromagnetic", "kind_of_order_is_decided_in_this_method": false}, "notes_on_the_results": {"notes": ["With 2% less and more volume (steps of 0.02 in ln V), and the shape and atoms relaxed, in the same magnetic order, the pressure changes by +2.66 and −2.25 GPa, which is a bulk modulus of 123 GPa. Each 1% of volume changes a by 0.22%, b by 0.63% and c by 0.13%, and the angles too.", "The r²SCAN+U gap changes by −27 meV when squeezed and by +9 meV when stretched. Those make no single slope. The squeezed side alone gives a dE/d ln V of 1.36 eV and the stretched side 0.46, and neither counts as a result.", "The least direct gap changes by −11 meV when squeezed and by −1 meV when stretched. Those make no single slope. The squeezed side alone gives a dE/d ln V of 0.54 eV and the stretched side −0.03, and neither counts as a result.", "The integral of the spin density's size, which is 0.32 μB per atom, changes by −0.23% when squeezed and by +0.21% when stretched, so d ln m/d ln V is 0.11.", "Its elastic constants didn't settle whether the structure is mechanically stable, and these results are for it with its symmetry kept.", "The remaining notes are on the crystal's structure and ground state.", "The crystal's relaxation moved far from the starting structure.", "The lowest calculated mixture of competing phases rests on the fitted energy of Co, with which that metal's compounds are usually off by 0.1 eV for each of its atoms, and seldom by over 0.3. Alloys and other metal-rich compounds of Co are left out in r²SCAN+U, and one of them might lower the mixture.", "The magnetic order is undecided, since the lowest states are too close to rank with confidence.", "The gap depends on the order: in r²SCAN+U and on the same k-points, another state, with a net moment of 2.0 μB per formula unit, has a gap that is 0.18 eV narrower."]}, "run_times": {"this_property": ["r²SCAN+U relaxation in a fixed cell, 9 runs (48 atoms, 80 k-points, spin-polarised): from 4.4 min (5 steps) to 12 min (10 steps) on 16 vCPUs, summing to 77 min.", "r²SCAN+U single point with band energies, 3 runs (48 atoms, 80 k-points, spin-polarised): from 1.8 min to 2.0 min (both of those: bands at 35 k-points) on 16 vCPUs (AMD EPYC), summing to 5.7 min.", "Together these used 22 vCPU-hours."]}}